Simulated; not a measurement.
{"formula": "Sr4MnPdO8", "space_group": "Cmmm", "property": "lattice thermal conductivity", "of": {"temperature_K": 300}, "method": {"name": "harmonic phonons by finite displacements in r²SCAN+U", "program": "Our DFT code for the forces and phonopy 4.13 for the interpolation, with our own scripts for the force constants and sums", "known_error": "In our tests of r²SCAN, 11 of 136 crystals with a measured structure had an imaginary mode, and in 7 crystals whose lowest mode was at 20i to 73i cm⁻¹, VASP's lay within 9 cm⁻¹ of it."}, "notes": ["The electrons are smeared by 0.15 eV, which weakens any anomaly that comes from the Fermi surface.", "r²SCAN can invent an imaginary mode in a magnetic metal: in our test it gave a stable ferromagnet (hcp Co) a large one, in two programs.", "The k-points can move a metal's low modes far: in our tests a denser mesh raised one by half in one metal, and made a large imaginary one real in another.", "The remaining notes are on the crystal's structure and ground state.", "r²SCAN+U can choose the wrong magnetic order, or give one to a crystal that really has none."], "caution": "Some of these results are doubtful; see the notes after them.", "values": {"conductivity_W_per_m_K": null}, "structure": {"cell": {"a": 5.466, "b": 12.489, "c": 5.468}, "sites": [["Sr", "4i", 0, 0.3557, 0], ["Sr", "4j", 0, 0.1428, 0.5], ["Mn", "2a", 0, 0, 0], ["Pd", "2c", 0.5, 0, 0.5], ["O", "4i", 0, 0.1554, 0], ["O", "4j", 0, 0.3379, 0.5], ["O", "8o", 0.2445, 0, 0.2439]], "relaxed_in": "r²SCAN+U (U = 1.7 eV on Mn)", "starting_structure": "a calculated one, made by putting other elements into a structure from the Materials Project or the Crystallography Open Database and relaxing it with the learned potential PET-OMat"}, "ground_state": {"method": "r²SCAN+U", "program": "our DFT code", "energy_above_hull_meV_per_atom": 22, "magnetic_order": "ferromagnetic", "kind_of_order_is_decided_in_this_method": false}, "notes_on_the_results": {"notes": ["No conductivity was calculated, since the Boltzmann equation needs every phonon to be real.", "The imaginary modes weren't calculated again with more k-points, although too few can make one where the bands are steep.", "There are imaginary modes at 3 of the 6 wavevectors that were calculated. The lowest calculated mode is 97i cm⁻¹ at Γ. It has 100% of its kinetic energy on O. O moves furthest. So the crystal, as calculated, would distort at 0 K, unless zero-point motion prevents it. Heat can make such a structure stable, which harmonic phonons can't show.", "The remaining notes are on the crystal's structure and ground state.", "The magnetic order is undecided, since the lowest states are too close to rank with confidence.", "The crystal comes out as a metal with its U, which suits insulators: a U favours moments, and an order of charges or orbitals that would open a gap can be missed."]}, "run_times": {"this_property": ["Our DFT code, r²SCAN+U single point, 65 runs (spin-polarised): from 30 s (14 atoms, 256 k-points) to 93 s (28 atoms, 128 k-points) on 16 vCPUs (AMD EPYC), summing to 71 min.", "phonopy, phonon spectrum and thermal properties from given force constants (14 atoms): 2 s on 4 vCPUs (Intel Xeon).", "phonopy, phonon density of states from given force constants (14 atoms): 2 s on 4 vCPUs (Intel Xeon).", "Together these used 19 vCPU-hours."]}}